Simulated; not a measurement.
{"formula": "MnGaAl", "space_group": "P4_2/mmc", "property": "magnetic ground state among collinear orders", "method": {"name": "r²SCAN", "program": "dft", "known_error": "On metals of V to Ni other than oxides and halides in our tests, it told rightly whether a magnet has a net moment or is an antiferromagnet in 82 of 96, made strong magnets' net moments 14% too large on average, and gave moments to 13 of 22 that have no magnetic order. Its competing phases and elements may have used one too. Put on one zero, their energies agreed within 0.13 meV per atom in nine of ten, but about one magnetic run in fifty ended in another state."}, "notes": ["The moments are spins alone, and a site's is that within a sphere whose radius is about 0.4 of its atom's shortest bond.", "r²SCAN can give a metal moments that are too large, or that the real one lacks, and can choose the wrong order."], "caution": "Some of these results are doubtful; see the notes after them.", "values": {"magnetic_order": "antiferromagnetic", "kind_of_order_is_decided_in_this_method": true, "net_moment_μB_per_formula_unit": 0.0, "site_moments_μB": {"Mn": [2.42, -2.42]}, "list_of_orders": [{"order": "the ground state's order (spins opposed in none of the Mn–Mn pairs at 2.63 Å, all at 4.30 Å and none at 6.08 Å)", "energy_meV_per_magnetic_atom": -28}, {"order": "spins opposed in none of the Mn–Mn pairs at 2.63 Å, half at 4.30 Å and half at 6.08 Å", "energy_meV_per_magnetic_atom": -27}, {"order": "spins opposed in none of the Mn–Mn pairs at 2.63 Å, 3/4 at 4.30 Å and half at 6.08 Å", "energy_meV_per_magnetic_atom": -27}, {"order": "spins opposed in none of the Mn–Mn pairs at 2.63 Å, half at 4.30 Å and all at 6.08 Å", "energy_meV_per_magnetic_atom": -11.4}, {"order": "parallel spins", "energy_meV_per_magnetic_atom": 0}, {"order": "spins opposed in all of the Mn–Mn pairs at 2.63 Å, all at 4.30 Å and none at 6.08 Å", "energy_meV_per_magnetic_atom": 251}]}, "structure": {"cell": {"a": 4.305, "c": 5.275}, "sites": [["Mn", "2e", 0, 0, 0.25], ["Ga", "2c", 0, 0.5, 0], ["Al", "2d", 0, 0.5, 0.5]], "relaxed_in": "r²SCAN", "starting_structure": "a calculated one from the Alexandria database"}, "ground_state": {"method": "r²SCAN", "program": "dft", "energy_above_hull_meV_per_atom": 61}, "notes_on_the_results": {"notes": ["By their coarse meshes of k-points, the list's energies can be several meV off.", "Spins are parallel out to 2.64 Å, and opposed in all of the Mn–Mn pairs at 4.31 Å and in all at 5.05 Å. The spins form alternating (110) layers, 3.0 Å apart.", "This is the lowest state found from 18 collinear starts. The list's distances and energies, per Mn, are from rougher runs with fewer k-points, on the structure relaxed from parallel spins. With the two compared states relaxed and with the full k-points, this state lies 33 meV per Mn below parallel spins. The list leaves out further states, from +76 up."]}}